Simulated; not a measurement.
{"step": "CH3NH2* → CH2NH2* + H*", "face": "Mo₃Si(110)", "about": "Part of a network of reactions for the thermal atomic layer deposition of Mo3Si on itself. The slab was cut from the crystal at rev-vdW-DF2's lattice (a = 4.891 Å), and is 6.7 Å thick, with its lowest 44% of atoms held and Si outermost. In rev-vdW-DF2 it had the lowest surface energy of 15 endings of 5 low-index faces that aren't polar, each in its smallest cell, at chemical potentials midway between those of the film's equilibria with its two neighbouring solids. In rev-vdW-DF2's tests of this slab with Cl, CO and an adatom, a finer k-mesh than the energies' moved an energy of adsorption by up to 0.008 eV (0.5%), a wider cell (where the site was the same) by 0.005 eV (0.3%), and more held layers by 0.05 eV (3.1%), where the percentages are of those energies' mean size.", "method": "Plane-wave PAW DFT in our DFT code. rev-vdW-DF2 made the structures and vibrations, from starts that learned potentials proposed, and r²SCAN+rVV10, optB88-vdW and RPBE are single points on those structures. optB88-vdW is close kin to rev-vdW-DF2, so their agreement shows little, and RPBE has no dispersion, so it binds large fragments too weakly. A star marks what is adsorbed. Each fragment is alone in its cell on a clean face, where a film that grows is crowded and rough. Energies are electronic, with no zero-point energy unless they say so. The slab is Mo48Si24, with its lowest 32 atoms held, in a cell of 1.35 nm² by 25 Å, with a dipole correction. Its k-mesh is 2×2 shifted for structures and 3×3 shifted for energies, which are extrapolated from a Gaussian smearing of 0.2 eV. Each energy had a search for lower electronic states. rev-vdW-DF2's also tested for a magnet, and the other methods have spin only where it found one. Wavenumbers are with the slab held still, so by the reduced mass the stretch of a bond to one of its atoms is too low, by up to about half where that atom is much the lighter. Reactants and products are each at their lowest found, and apart, from runs that aren't among those timed here. Free molecules and solids were relaxed in rev-vdW-DF2 too, in cells and meshes of their own, and each method has one cutoff for them and the slab. Atoms count as bonded within 1.22 times the sum of their covalent radii plus 0.1 Å, and hollows of different stacking aren't told apart.", "search": "The learned potential PET-MAD began 18 scans and 40 guesses with the bonds half made, and refined the lowest, which it also tried at 24 other places. Another learned potential climbed from 32 copies of the lowest tops. DFT tried 3 of the lowest paths, and a lower one may exist. Moves between sites and conformers are taken to be faster than the step. One calculator jumped between all these structures, which is the likely cause of any warning on its trajectory's energy.", "known_errors": ["Against 15 barriers of small molecules on Ru, Rh, Ir and NiAl, derived from measurements (three are those of functionals that match molecular beams, one of them RPBE), the mean absolute error was 0.41 eV (46% of the mean size) in rev-vdW-DF2, 0.50 (55%) in r²SCAN+rVV10, 0.35 (39%) in optB88-vdW and 0.16 (18%) in RPBE. On average rev-vdW-DF2 put the 7 from the gas 0.56 eV (77%) too low, the 5 splittings on the surface 0.29 eV (31%) too low and the 3 recombinations 0.28 eV (22%) too high. In rev-vdW-DF2, 29 differences between them of over 0.2 eV (0.87 on average) were 58% off, and 86% had the right sign. So rev-vdW-DF2 missed our pass mark (0.2 eV and 25%, with differences under 50% off and 85% right in sign). RPBE met it. Trends between faces are barely tested. No measured case had a halogen, a precursor or a large ligand, or was on Mo or a silicide.", "A random 162 steps were searched again on PET-MAD alone, about three times as hard and from another seed. In rev-vdW-DF2 its top was over 0.1 eV lower (about 14% of a typical barrier) in 24, and that much higher in 11. Only 10 of the lower ones were converged saddles that lead to the products, and those were at most 0.5 eV lower.", "As a test of the program alone, VASP made r²SCAN+rVV10 single points on the same structures for 1099 steps of smaller fragments without spin. Its barriers differed from our DFT code's by a mean 0.004 eV (0.6% of their mean size), and by at most 0.03."], "outcome": "The top is a saddle that was converged on DFT's forces, with a negative curvature along its mode. DFT relaxations from its two sides gave the structures before and after it. Those could stop at 0.05 eV/Å, so either may be a shelf and no true minimum.", "top_above_the_reactants_eV": {"rev-vdW-DF2": 1.44, "r²SCAN+rVV10": 1.55, "optB88-vdW": 1.55, "RPBE": 1.63, "range": "0.19 eV, 12% of their mean size (0.11 eV without RPBE)"}, "top_above_the_free_molecule_eV": {"rev-vdW-DF2": 0.15, "r²SCAN+rVV10": 0.18, "optB88-vdW": 0.25, "RPBE": 1.01, "range": "0.86 eV, 216% of their mean size (0.10 eV without RPBE)", "signs": "agree"}, "reaction_energy_eV": {"rev-vdW-DF2": 0.41, "r²SCAN+rVV10": 0.4, "optB88-vdW": 0.49, "RPBE": 0.58, "range": "0.18 eV, 38% of their mean size (0.09 eV without RPBE)", "signs": "agree"}, "rates": {"about": "By transition-state theory, at kT/h over the highest in free energy of the top and the two sides, with no tunnelling, diffusion or count of equivalent paths. Where two fragments meet, a constant is per site, and is to be multiplied by both coverages. The adsorbate's atoms vibrate harmonically on a rigid slab, with imaginary modes and those under 50 cm⁻¹ raised to that, which understates the entropy of what is loosely bound.", "°C": [200, 300, 400], "forward": {"rev-vdW-DF2_zero_point_change_to_the_top_eV": -0.18, "rev-vdW-DF2_prefactor_over_the_top_at_300_°C_per_s": "1.5e+12", "log10_rate_constant_per_s": {"rev-vdW-DF2": [-1.4, 1.0, 2.7], "r²SCAN+rVV10": [-2.5, 0.1, 2.0], "optB88-vdW": [-2.5, 0.1, 1.9], "RPBE": [-3.4, -0.6, 1.3], "range": [2.0, 1.6, 1.4], "range_without_RPBE": [1.1, 0.9, 0.8]}}, "backward": {"rev-vdW-DF2_zero_point_change_to_the_top_eV": -0.05, "rev-vdW-DF2_prefactor_over_the_top_at_300_°C_per_s": "6.0e+12", "log10_rate_constant_per_s": {"rev-vdW-DF2": [2.2, 4.1, 5.4], "r²SCAN+rVV10": [1.0, 3.1, 4.6], "optB88-vdW": [2.0, 3.9, 5.3], "RPBE": [2.0, 4.0, 5.3], "range": [1.2, 1.0, 0.8], "range_without_RPBE": [1.2, 1.0, 0.8]}}, "from_the_gas": {"about": "Of an ideal gas that is trapped at every collision, and then either leaves or takes this step, on 15 sites a nm².", "collisions_per_site_and_s_at_10_Pa": [14000.0, 13000.0, 12000.0], "log10_chance_per_collision": {"rev-vdW-DF2": [-5.7, -5.5, -5.3], "r²SCAN+rVV10": [-6.0, -5.7, -5.5], "optB88-vdW": [-6.7, -6.3, -6.0], "RPBE": [-14.8, -13.0, -11.7], "range": [9.1, 7.5, 6.4], "range_without_RPBE": [1.0, 0.8, 0.7]}}}, "in_rev-vdW-DF2": {"apart": {"CH3NH2*": "N to 1 Mo", "CH2NH2*": "C to 1 Si; N to 1 Mo", "H*": "H to 3 Mo"}, "along_the_path": {"before": {"eV_against_the_top_on_the_structures_mesh": -1.35, "parting_C1–H4_Å": 1.1, "bonded": "N to 1 Mo"}, "top": {"eV_against_the_top_on_the_structures_mesh": 0.0, "parting_C1–H4_Å": 1.61, "bonded": "C to 1 Mo; H to 1 Mo; N to 1 Mo"}, "after": {"eV_against_the_top_on_the_structures_mesh": -0.16, "parting_C1–H4_Å": 2.15, "bonded": "C to 1 Mo; H to 3 Mo; N to 1 Mo"}}, "at_the_top": {"bonds_to_the_slab_Å": {"C1–Mo(s)": [2.32], "H4–Mo(s)": [1.85], "N5–Mo(s)": [2.19]}, "own_bonds_Å": {"C1–H2": 1.09, "C1–H3": 1.09, "C1–N5": 1.42, "N5–H6": 1.02, "N5–H7": 1.02}, "bader_charge_e": -0.12, "bader_charges_e": {"C1": 0.2, "H2": 0.05, "H3": 0.05, "H4": -0.15, "N5": -1.09, "H6": 0.4, "H7": 0.4}, "work_function_eV": {"clean": 4.7, "with_it": 3.99}, "d_band_centre_of_the_bonded_atoms_when_clean_eV": -0.28, "largest_move_of_a_slab_atom_Å": 0.4, "wavenumbers_cm-1": "933i 156 158 194 367 483 551 645 794 811 943 1043 1100 1259 1409 1454 1554 2992 3083 3366 3466", "structure_Å": "C1 0.00 0.00 1.77; H2 -1.04 0.12 2.08; H3 0.46 -0.94 2.08; H4 -0.32 -0.45 0.26; N5 0.81 1.15 1.99; H6 0.36 1.98 2.37; H7 1.75 1.00 2.37; Mo(s) 0.71 1.01 -0.20"}}, "notes": ["No barrier was sought between the gas and its adsorbed state."], "run_times": ["a search for a fragment's poses with the learned potential PET-MAD (79 atoms): 230 s on 16 vCPUs (Intel Xeon).", "a search for a step's saddles with the learned potential PET-MAD (79 atoms): 747 s on 16 vCPUs (AMD EPYC).", "rev-vdW-DF2 search for a saddle and its ends in our DFT code, with the learned potential PET-MAD choosing the steps, 2 runs (79 atoms): 471 to 958 s each on 16 vCPUs (AMD EPYC).", "rev-vdW-DF2 relaxation of a slab in our DFT code (72 atoms): 31 s on 16 vCPUs (AMD EPYC).", "rev-vdW-DF2 single point on a slab in our DFT code, with a search for lower electronic states, 3 runs (72 to 79 atoms): 15 to 382 s each on 16 vCPUs (AMD EPYC, Intel Xeon).", "r²SCAN+rVV10 single point on a slab in our DFT code, with a search for lower electronic states, 2 runs (72 to 79 atoms): 108 to 452 s each on 16 vCPUs (AMD EPYC, Intel Xeon).", "optB88-vdW single point on a slab in our DFT code, with a search for lower electronic states, 2 runs (72 to 79 atoms): 43 to 53 s each on 16 vCPUs (AMD EPYC).", "RPBE single point on a slab in our DFT code, with a search for lower electronic states, 2 runs (72 to 79 atoms): 35 to 58 s each on 16 vCPUs (AMD EPYC, Intel Xeon).", "searches for saddles and their ends with a learned potential, and not DFT (79 atoms): 25 s on one shared H100.", "rev-vdW-DF2 force constants of an adsorbate by finite differences in our DFT code, 2 runs (79 atoms): 591 to 1,149 s each on 16 vCPUs (Intel Xeon)."]}